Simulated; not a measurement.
{"formula": "PtAg2Zn6", "space_group": "C2/c", "property": "plasma frequency and Fermi velocity", "method": {"name": "r²SCAN", "program": "The DFT code and BoltzTraP2 26.3.1", "known_error": "In our tests on 28 metals, its plasma frequencies missed the measured ones by 13% in the median and were mostly too high, most of all in the magnets Fe and FeSn, at 1.7 and 2.6 times the measured."}, "notes": ["BoltzTraP2 interpolated the bands from 4814 irreducible k-points. The sums over the Fermi surface are at 300 K, without spin–orbit coupling. The plasma frequency is Drude's, unscreened. All electrons are taken to have one mean free path λ, which isn't calculated. Correlations that make electrons heavier are left out."], "structure": {"cell": {"a": 12.715, "b": 9.13, "c": 4.657, "beta": 97.92}, "sites": [["Pt", "4e", 0, 0.1365, 0.25], ["Ag", "8f", 0.1723, 0.3796, 0.0737], ["Zn", "8f", 0.0544, 0.3749, 0.5269], ["Zn", "8f", 0.1041, 0.118, 0.8034], ["Zn", "8f", 0.2123, 0.1294, 0.3699]], "relaxed_in": "r²SCAN", "starting_structure": "a calculated one from the Alexandria database"}, "values": {"plasma_frequency_eV": 6.87, "rms_fermi_velocity_1e5_m_per_s": 10.7, "resistivity_times_mean_free_path_1e-16_ohm_m2": 11.6, "lowest_plasma_frequency_eV": 6.5, "highest_plasma_frequency_eV": 7.06, "resistivity_times_mean_free_path_along_best_axis_1e-16_ohm_m2": 11.0, "resistivity_times_mean_free_path_along_worst_axis_1e-16_ohm_m2": 12.8}, "ground_state": {"method": "r²SCAN", "program": "dft", "energy_above_hull_meV_per_atom": 68, "magnetic_order": "none"}, "notes_on_the_results": {"notes": ["The plasma frequency is 7.06 eV at 2° from c, 7.03 along b and 6.50 at 2° from the normal to the bc plane, with a root mean square of 6.87. On their own k-mesh, these sums have 0.23 states per eV and atom at the Fermi level.", "The resistivity times λ is 11.0 × 10⁻¹⁶ Ω m² along c, 11.2 along b and 12.8 normal to the bc plane, with a harmonic mean of 11.6."]}, "run_times": {"this_property": ["r²SCAN single point with band energies, 15 runs (18 atoms, 175 k-points): from 31 s (bands at 320 k-points) to 93 s (bands at 802 k-points) on 16 vCPUs, summing to 15 min.", "BoltzTraP2, band interpolation and Boltzmann transport, 4 runs (18 atoms): from 7 s (8 bands, 88 irreducible k-points) to 18 s (9 bands, 1,808 irreducible k-points) on 4 vCPUs (AMD EPYC), summing to 43 s.", "BoltzTraP2, band interpolation and Boltzmann transport (18 atoms, 9 bands, 4,814 irreducible k-points): 48 s on 32 vCPUs (AMD EPYC).", "Together these used 4.5 vCPU-hours."]}}